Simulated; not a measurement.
{"formula": "BaTiSiO5", "space_group": "C2/c", "property": "effective masses", "method": {"name": "r²SCAN without spin–orbit coupling or phonons, as the bare bands' conductivity masses, averaged over each edge's carriers at 300 K", "program": "The DFT code and BoltzTraP2 26.3.1", "known_error": "In our tests against HSE06 with spin–orbit coupling, r²SCAN's mean masses were 8% off for the electrons of 12 semiconductors and 13% off for the holes of nine, which were mostly too light."}, "notes": ["A carrier's mass is the harmonic mean over directions.", "The distance to the next band is the least at one k-point, among the states within 0.1 eV of the edge.", "Coordinates of k are in the reciprocal axes of the conventional cell.", "The remaining notes are on the crystal's structure and ground state.", "The gap in r²SCAN is typically 20 to 30% too narrow, by our tests."], "structure": {"cell": {"a": 6.875, "b": 9.165, "c": 7.211, "beta": 113.52}, "sites": [["Ba", "4e", 0, 0.3342, 0.25], ["Ti", "4a", 0, 0, 0], ["Si", "4e", 0, 0.692, 0.25], ["O", "4e", 0, 0.0535, 0.25], ["O", "8f", 0.0837, 0.2029, 0.6112], ["O", "8f", 0.1923, 0.4154, 0.8966]], "relaxed_in": "r²SCAN", "starting_structure": "a calculated one from the Alexandria database"}, "values": {"electron_mass_mₑ": 2.2, "electron_masses_by_direction_mₑ": {"along c": 0.78, "normal to the bc plane": 21, "along b": 21}, "electron_density_of_states_mass_mₑ": 6.3, "effective_density_of_conduction_states_at_300_K_per_cm3": 4e+20, "conduction_bottom_at": "zone-boundary point k = (0.5, 0.5, 0)", "distance_to_the_next_conduction_band_eV": 0.12, "hole_mass_mₑ": 2.1, "hole_masses_by_direction_mₑ": {"at 11° from the normal to the bc plane": 0.9, "along b": 5.4, "at 11° from c": 6.6}, "hole_density_of_states_mass_mₑ": 5.2, "effective_density_of_valence_states_at_300_K_per_cm3": 3e+20, "valence_top_at": "zone-boundary point k = (0, 1, 0)", "distance_to_the_next_valence_band_eV": 0.07}, "ground_state": {"method": "r²SCAN", "program": "dft", "energy_above_hull_meV_per_atom": 70, "magnetic_order": "none"}, "run_times": {"this_property": ["r²SCAN single point with band energies, 5 runs (16 atoms, 45 k-points): from 9 s (bands at 88 k-points) to 20 s (bands at 320 k-points) on 16 vCPUs (AMD EPYC), summing to 84 s.", "BoltzTraP2, band interpolation and Boltzmann transport (16 atoms, 8 bands, 610 irreducible k-points): 7 s on 4 vCPUs (AMD EPYC).", "Together these used 23 vCPU-minutes."]}}